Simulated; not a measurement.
{"formula": "NbO2", "space_group": "I4_1/a", "property": "the elastic constants, and the bulk, shear and Young's moduli", "method": {"name": "small strains, starting from the crystal as relaxed in PBE+D3", "program": "our DFT code", "run_in": "PBE+D3", "as_run": ["Our DFT code strained the relaxed crystal, in PBE+D3."], "in_general": "The cell is strained slightly along each independent direction, its atoms are relaxed, and the elastic constants are read from the stresses, in the ground state's own method and magnetic order. The moduli are Hill's means for a dense polycrystal at 0 K. They say how a perfect crystal gives at first, and nothing of when it yields or breaks. Our DFT code, VASP or ABINIT gives the forces and stresses, and our own scripts fit the constants to them. Outside our DFT code they also relax the atoms, and they correct VASP's stress for its cutoff."}, "notes": ["Our DFT code strained the relaxed crystal, in PBE+D3."], "structure": {"origin_choice": 2, "cell": {"a": 13.7, "c": 6.018}, "sites": [["Nb", "16f", 0.1132, 0.1235, 0.4739], ["Nb", "16f", 0.1249, 0.3836, 0.2207], ["O", "16f", 0.0131, 0.3735, -0.015], ["O", "16f", 0.027, 0.3764, 0.5058], ["O", "16f", 0.1248, 0.0235, 0.7484], ["O", "16f", 0.1255, 0.0128, 0.2568]], "relaxed_in": "PBE+D3", "starting_structure": "a measured one from the Crystallography Open Database"}, "values": {"bulk_modulus_in_GPa": 222, "shear_modulus_in_GPa": 83, "Young's_modulus_in_GPa": 221}, "notes_on_the_results": {"notes": ["Elastic constants in GPa (atoms relaxed under strains of about 1%, x along a and y in the plane of a and b): C₁₁ = 366, C₁₂ = 113, C₁₃ = 169, C₃₃ = 372, C₄₄ = 84.0, C₆₆ = 48.7, C₁₆ = −0.6.", "A polycrystal, by Hill's mean: bulk modulus 222 GPa, shear modulus 82.8 GPa, Young's modulus 221 GPa, Poisson's ratio 0.33."]}, "run_times": {"this_calculation": ["Our DFT code, PBE+D3 relaxation in a fixed cell for the elastic constants, 5 runs (48 atoms, 8×8×8 k-mesh): from 92 s (3 steps) to 34 min (7 steps) on 16 vCPUs, summing to 79 min.", "Our DFT code, PBE+D3 single point for the elastic constants (48 atoms, 8×8×8 k-mesh): 39 s on 16 vCPUs (AMD EPYC).", "Together these used 21 vCPU-hours."]}}